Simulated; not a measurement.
{"formula": "TiFe2Al5", "space_group": "I4/mmm", "property": "magnetic ground state among collinear orders", "method": {"name": "r²SCAN", "program": "dft", "known_error": "On metals of V to Ni other than oxides and halides in our tests, it told rightly whether a magnet has a net moment or is an antiferromagnet in 82 of 96, made strong magnets' net moments 14% too large on average, and gave moments to 13 of 22 that have no magnetic order. Its competing phases and elements may have used one too. Put on one zero, their energies agreed within 0.13 meV per atom in nine of ten, but about one magnetic run in fifty ended in another state."}, "notes": ["The moments are spins alone, and a site's is that within a sphere whose radius is about 0.4 of its atom's shortest bond.", "A label such as Al2 counts that element's sites, in the structure's order.", "Moments that are too large can reverse the polarisation's sign, as they do in iron.", "r²SCAN puts the magnetic metals Cr, Fe and Co too low in energy beside many of their compounds, so one that has been made can seem unstable, most of all where that element is among its competing phases.", "In our tests r²SCAN made most magnetic metals' net moments too large, a few by over half. A weak moment can be several times too large, and even a large one may not be real."], "caution": "Some of these results are doubtful; see the notes after them.", "structure": {"cell": {"a": 3.843, "c": 15.294}, "sites": [["Ti", "2a", 0, 0, 0], ["Fe", "4e", 0, 0, 0.2471], ["Al", "2b", 0, 0, 0.5], ["Al", "8g", 0, 0.5, 0.1352]], "relaxed_in": "r²SCAN", "starting_structure": "a calculated one from the Alexandria database"}, "values": {"magnetic_order": "ferromagnetic", "kind_of_order_is_decided_in_this_method": true, "net_moment_μB_per_formula_unit": 4.46, "magnetisation_T": 0.46, "site_moments_μB": {"Ti": -0.03, "Fe": 2.47, "Al2": -0.05}, "spin_polarisation_at_fermi_level_percent": -53, "list_of_orders": [{"order": "parallel spins", "energy_meV_per_magnetic_atom": 0}, {"order": "spins opposed in none of the Fe–Fe pairs at 2.72 Å and all at 7.56 Å", "energy_meV_per_magnetic_atom": 6.5}, {"order": "spins opposed in 1/4 of the Fe–Fe pairs at 2.72 Å and none at 7.56 Å", "energy_meV_per_magnetic_atom": 67}, {"order": "spins opposed in 1/4 of the Fe–Fe pairs at 2.72 Å and all at 7.56 Å", "energy_meV_per_magnetic_atom": 71}, {"order": "spins opposed in all of the Fe–Fe pairs at 2.72 Å and none at 7.56 Å", "energy_meV_per_magnetic_atom": 138}]}, "ground_state": {"method": "r²SCAN", "program": "dft", "energy_above_hull_meV_per_atom": 22}, "notes_on_the_results": {"notes": ["By their coarse meshes of k-points, the list's energies can be several meV off.", "The polarisation is averaged over about 0.1 eV, and is negative since it favours the minority spin.", "This is the lowest state found from 12 collinear starts. The list's distances and energies, per Fe, are from rougher runs with fewer k-points, on the structure relaxed from parallel spins. With the two compared states relaxed and with the full k-points, the best other state lies 7.7 meV per Fe higher. The list leaves out further states, from +101 up."]}}